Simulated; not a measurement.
{"material": "amorphous SiO₂/largely crystalline HfO₂ with an oxide layer of 50% Ho and 50% Tl", "family": "dipole layers between amorphous silica and largely crystalline hafnia", "design": {"dopant": "Ho", "codopant": "Tl", "share": 50}, "added_cations_1e14_per_cm2": {"Ho": 3.63, "Tl": 3.63}, "method": "Learned potentials made this structure. NEP89 quenched the two films, and PET-MAD relaxed them, and then, with every mass set to 25 u, melted the middle of the stack at 5000 K, held it at 3200 K for 4.5 ps, cooled it to 1400 K in 9 ps and then to 100 K, and relaxed it. r²SCAN in our DFT code at 500 eV (PAW, Γ point, dipole correction) then relaxed it for up to 12 steps, towards 0.12 eV/Å. Atoms tagged 0 stayed where the potentials put them, and those tagged 2 moved as one body. The undoped stacks' and crystalline oxides' values were calculated beforehand in our DFT code, with the same PAW files. A threshold shift is the vacuum step of a blank, which is the same stack with a layer of HfO₂, less this stack's. The learned potential is poor for open 4f shells, so it melted Y in place of Ho, and only the DFT relaxation tells the two apart. There Ho is trivalent, with its 4f electrons held in the core, so their levels are left out of the gap.", "check_against_measurements": "This method missed its check: for six elements, differences between mean shifts were 0.32 V off, where 0.25 was allowed and predicting no change gives 0.44. That supports a large change's direction, and not its size. The other quantities are unchecked. No measured shift was compared for Ho. No measured shift was compared for Tl.", "limits": "There is no silicon channel, gate metal or fixed charge, and the layer was put at the interface by hand. The potentials have no explicit long-range electrostatics. PET-MAD's energies favour large dipoles more than r²SCAN's do, so it probably exaggerates differences between layers. The slab's free faces can set its gap. The melt's height is fixed by an assumed volume for each oxide, which the added thickness mostly repeats.", "note": "This is one small glass. Its step scatters from glass to glass by 0.6 to 1.2 V, depending on the layer, so only the mean of many is a prediction. A state's shares are as our DFT code divides it among the atoms, and another division would give other shares.", "caution": "Some of these results are doubtful; see the notes after them.", "zero_of_the_shifts": "The blank only adds HfO₂ to HfO₂, which should shift nothing, yet its vacuum step lies 0.26 ± 0.05 V from that of the stack with no layer, for an unknown cause. So the zero of these shifts is unsure by about that much, and those from the blank were mostly more negative than the measured ones.", "threshold_shift_of_all_cells_V": {"mean": -0.807, "standard_error": 0.076, "cells": 126, "mean_from_the_stack_with_no_layer": -0.536}, "r2SCAN": {"vacuum_step_hafnia_less_silica_eV": -1.047, "slab_gap_eV": 3.416, "highest_filled_state_shares": {"O": 0.7, "Si": 0.0, "Hf": 0.01, "Tl": 0.25, "Ho": 0.04}, "lowest_empty_state_shares": {"O": 0.39, "Si": 0.01, "Hf": 0.05, "Tl": 0.47, "Ho": 0.07}, "threshold_shift_V": -0.242, "largest_force_left_eV_per_angstrom": 0.116, "dopants": {"Ho": {"effective_coordination_number": 4.43, "oxygen_bond_angstrom": 2.198, "share_of_its_oxygens_on_Si": 0.33, "share_of_its_oxygens_on_Hf": 0.53}, "Tl": {"effective_coordination_number": 4.9, "oxygen_bond_angstrom": 2.744, "share_of_its_oxygens_on_Si": 0.28, "share_of_its_oxygens_on_Hf": 0.67}}, "Si_O_Si_bridges": 45, "oxygens_on_one_Si": 5, "O_O_bonds": 0}, "structure_from_the_learned_potentials": {"cell_angstrom": [10.5, 10.5, 29.0], "elements": "O O O Si O Si Si Si Si O O O Si O O Si O O Si O Si O O Si O Si O Si O Si O O O O O Si O O Si O Si O O O O O O Si O O O O O O O Si O Si Si Si Si O Si O O O O O Si O O O O Hf O Hf Hf O O O O O O O O O Hf Hf O O O Hf O Hf O O O O Hf O Hf O O O Hf O Hf Hf O O O O Hf Hf Hf O Hf Hf O Hf O O O Hf Hf Hf O O O Hf O Hf O O O O O O O O Hf O O O O O Tl O O Ho Tl Tl O Tl O Ho O Ho Ho O", "tags": "1010011110010111110000110000100011111101010100100001000111101011010101002212212212222111212111222221221121112122122111121111221212211121211112221111111111111111", "positions_angstrom": [[4.21, 1.749, 12.657], [8.64, 5.703, 7.476], [2.449, 9.788, 8.872], [5.654, 4.928, 6.666], [6.681, 10.021, 8.776], [6.258, 1.066, 9.028], [2.796, 2.335, 13.265], [3.485, 4.758, 11.697], [1.482, 4.777, 9.244], [6.353, 4.644, 8.113], [8.553, 8.902, 7.358], [1.541, 2.097, 12.262], [1.719, 0.686, 8.457], [8.132, 0.67, 11.979], [9.061, 6.03, 11.562], [9.145, 10.024, 11.431], [5.099, 1.228, 10.171], [0.078, 10.467, 11.909], [2.967, 1.622, 5.888], [2.766, 3.223, 5.577], [8.082, 9.222, 8.855], [2.188, 3.916, 7.946], [7.938, 7.771, 9.651], [1.452, 0.686, 11.449], [8.873, 7.211, 5.329], [7.969, 4.474, 8.323], [9.904, 9.843, 5.317], [2.728, 4.519, 6.531], [2.632, 1.492, 14.617], [0.227, 0.651, 5.858], [0.451, 7.987, 6.699], [4.494, 1.259, 5.395], [6.499, 2.661, 11.996], [9.142, 10.01, 9.799], [8.095, 4.557, 9.876], [3.453, 8.998, 7.911], [1.344, 1.269, 9.898], [4.268, 6.022, 12.295], [8.563, 2.838, 5.935], [2.566, 10.181, 11.95], [8.208, 5.837, 5.905], [7.525, 1.871, 9.73], [2.876, 1.287, 7.482], [4.402, 3.685, 10.902], [8.455, 3.114, 7.549], [5.592, 3.574, 5.801], [2.94, 3.999, 13.091], [9.53, 8.482, 6.145], [0.432, 0.506, 7.474], [6.58, 5.996, 5.858], [1.726, 0.815, 5.196], [2.454, 5.181, 10.497], [4.114, 5.325, 6.792], [0.811, 6.047, 8.485], [7.326, 1.817, 5.52], [8.044, 7.323, 11.213], [6.543, 7.16, 11.767], [5.036, 2.293, 11.396], [5.369, 7.082, 12.929], [1.43, 6.865, 7.233], [7.854, 2.124, 11.318], [1.761, 5.754, 6.082], [9.339, 4.551, 10.885], [0.188, 4.196, 10.061], [8.563, 4.352, 5.25], [4.55, 8.394, 13.369], [5.712, 1.647, 7.634], [4.691, 9.376, 7.135], [5.797, 2.002, 6.063], [8.73, 8.573, 12.031], [2.737, 7.598, 7.863], [9.898, 2.016, 5.554], [8.221, 3.056, 21.991], [9.694, 10.056, 23.375], [4.107, 10.204, 18.019], [9.696, 3.056, 23.375], [1.857, 8.305, 22.272], [6.827, 8.294, 20.156], [0.49, 4.804, 23.743], [2.97, 6.555, 21.988], [9.235, 3.408, 18.573], [5.691, 6.557, 21.794], [8.549, 1.307, 23.804], [3.298, 4.806, 23.802], [8.219, 6.559, 21.992], [4.296, 1.297, 19.984], [5.461, 3.001, 19.663], [2.924, 8.442, 18.144], [0.49, 8.306, 23.746], [6.588, 6.63, 18.116], [5.69, 10.056, 21.794], [5.486, 10.064, 19.664], [4.276, 4.686, 19.87], [0.335, 6.78, 19.603], [0.444, 3.055, 21.787], [5.738, 1.305, 23.751], [2.972, 3.056, 21.987], [8.55, 8.308, 23.804], [4.444, 3.054, 23.378], [1.513, 2.838, 18.136], [7.107, 1.307, 22.279], [3.297, 1.306, 23.801], [6.882, 10.041, 18.208], [4.035, 2.947, 18.027], [7.109, 4.807, 22.278], [8.769, 1.221, 16.454], [5.274, 6.531, 19.664], [0.258, 10.013, 19.684], [0.441, 10.054, 21.788], [6.819, 4.755, 20.073], [0.442, 6.556, 21.789], [8.55, 4.808, 23.803], [8.095, 8.206, 18.511], [7.105, 8.307, 22.281], [1.859, 4.804, 22.272], [9.571, 8.312, 20.006], [2.816, 4.578, 18.282], [2.904, 1.271, 18.509], [9.145, 6.257, 18.625], [4.441, 10.055, 23.378], [1.653, 8.372, 20.102], [6.75, 2.884, 18.07], [1.088, 7.35, 17.808], [7.793, 4.778, 18.183], [1.858, 1.306, 22.272], [9.695, 6.556, 23.375], [9.348, 9.914, 18.225], [5.739, 4.805, 23.748], [9.608, 1.245, 19.847], [4.442, 6.554, 23.378], [5.693, 3.055, 21.793], [8.137, 1.271, 18.388], [10.275, 5.904, 14.815], [8.55, 8.213, 16.411], [3.297, 8.306, 23.8], [4.339, 8.369, 19.741], [0.489, 1.307, 23.743], [6.847, 1.314, 20.147], [3.647, 6.483, 18.312], [1.63, 1.246, 20.154], [0.272, 2.913, 19.681], [2.969, 10.056, 21.988], [8.218, 10.057, 21.991], [5.737, 8.306, 23.753], [1.493, 10.201, 18.003], [3.241, 8.311, 16.163], [4.774, 4.679, 15.413], [0.948, 8.979, 14.833], [1.305, 4.868, 19.863], [2.847, 9.726, 14.031], [0.295, 3.552, 15.392], [5.662, 9.047, 15.753], [2.339, 4.981, 16.405], [7.164, 2.424, 15.154], [7.781, 4.757, 16.214], [8.274, 6.484, 15.09], [9.021, 3.193, 11.746], [1.449, 6.891, 15.681], [10.022, 9.908, 16.179], [6.187, 6.508, 14.221]]}, "structure_after_r2SCAN": {"cell_angstrom": [10.5, 10.5, 29.0], "elements": "O O O Si O Si Si Si Si O O O Si O O Si O O Si O Si O O Si O Si O Si O Si O O O O O Si O O Si O Si O O O O O O Si O O O O O O O Si O Si Si Si Si O Si O O O O O Si O O O O Hf O Hf Hf O O O O O O O O O Hf Hf O O O Hf O Hf O O O O Hf O Hf O O O Hf O Hf Hf O O O O Hf Hf Hf O Hf Hf O Hf O O O Hf Hf Hf O O O Hf O Hf O O O O O O O O Hf O O O O O Tl O O Ho Tl Tl O Tl O Ho O Ho Ho O", "tags": "1010011110010111110000110000100011111101010100100001000111101011010101002212212212222111212111222221221121112122122111121111221212211121211112221111111111111111", "positions_angstrom": [[4.173, 1.8, 12.643], [8.64, 5.703, 7.476], [2.406, 9.779, 8.872], [5.654, 4.928, 6.666], [6.681, 10.021, 8.776], [6.249, 1.064, 9.026], [2.75, 2.45, 13.239], [3.582, 4.856, 11.647], [1.545, 4.808, 9.24], [6.353, 4.644, 8.113], [8.553, 8.902, 7.358], [1.5, 2.057, 12.283], [1.719, 0.686, 8.457], [8.207, 0.609, 11.976], [9.171, 5.989, 11.557], [9.208, 9.962, 11.411], [5.09, 1.259, 10.16], [0.165, 10.355, 11.863], [2.967, 1.622, 5.888], [2.766, 3.223, 5.577], [8.082, 9.222, 8.855], [2.188, 3.916, 7.946], [8.093, 7.729, 9.55], [1.487, 0.684, 11.392], [8.873, 7.211, 5.329], [7.969, 4.474, 8.323], [9.904, 9.843, 5.317], [2.728, 4.519, 6.531], [2.664, 1.669, 14.63], [0.227, 0.651, 5.858], [0.451, 7.987, 6.699], [4.494, 1.259, 5.395], [6.532, 2.561, 12.011], [9.151, 10.002, 9.79], [8.184, 4.56, 9.862], [3.443, 8.998, 7.943], [1.302, 1.317, 9.866], [4.375, 6.076, 12.363], [8.563, 2.838, 5.935], [2.73, 10.276, 11.677], [8.208, 5.837, 5.905], [7.536, 1.843, 9.725], [2.876, 1.287, 7.482], [4.533, 3.761, 10.918], [8.455, 3.114, 7.549], [5.592, 3.574, 5.801], [2.902, 4.072, 12.939], [9.53, 8.482, 6.145], [0.432, 0.506, 7.474], [6.58, 5.996, 5.858], [1.726, 0.815, 5.196], [2.592, 5.274, 10.412], [4.114, 5.325, 6.792], [0.811, 6.047, 8.485], [7.326, 1.817, 5.52], [8.137, 7.225, 11.079], [6.603, 6.928, 11.392], [5.056, 2.315, 11.39], [5.613, 7.183, 12.682], [1.43, 6.865, 7.233], [7.885, 2.054, 11.308], [1.761, 5.754, 6.082], [9.423, 4.499, 10.875], [0.31, 4.193, 10.117], [8.563, 4.352, 5.25], [4.941, 8.615, 12.819], [5.712, 1.647, 7.634], [4.687, 9.406, 7.195], [5.797, 2.002, 6.063], [8.736, 8.488, 11.992], [2.737, 7.598, 7.863], [9.898, 2.016, 5.554], [8.986, 3.498, 21.367], [10.46, 10.498, 22.752], [4.848, 10.629, 17.388], [10.462, 3.498, 22.752], [2.623, 8.747, 21.649], [7.59, 8.744, 19.53], [1.256, 5.246, 23.119], [3.736, 6.997, 21.364], [10.014, 3.895, 17.986], [6.457, 6.999, 21.17], [9.315, 1.749, 23.18], [4.064, 5.248, 23.178], [8.984, 7.001, 21.368], [5.052, 1.746, 19.323], [6.228, 3.442, 19.034], [3.677, 8.859, 17.56], [1.255, 8.748, 23.122], [7.354, 7.083, 17.499], [6.456, 10.498, 21.171], [6.241, 10.512, 19.032], [5.046, 5.12, 19.264], [1.088, 7.209, 19.001], [1.209, 3.497, 21.164], [6.504, 1.747, 23.127], [3.738, 3.498, 21.364], [9.315, 8.75, 23.181], [5.21, 3.496, 22.754], [2.278, 3.301, 17.532], [7.873, 1.749, 21.656], [4.062, 1.748, 23.177], [7.627, 10.494, 17.569], [4.806, 3.403, 17.389], [7.874, 5.249, 21.654], [9.635, 1.683, 15.921], [6.053, 6.984, 19.052], [1.02, 10.453, 19.083], [1.207, 10.496, 21.165], [7.58, 5.207, 19.452], [1.207, 6.998, 21.165], [9.316, 5.25, 23.179], [8.874, 8.64, 17.895], [7.871, 8.749, 21.657], [2.625, 5.246, 21.649], [10.344, 8.745, 19.401], [3.587, 5.034, 17.71], [3.656, 1.716, 17.84], [9.912, 6.696, 18.026], [5.207, 10.497, 22.755], [2.419, 8.81, 19.473], [7.531, 3.333, 17.446], [1.856, 7.726, 17.208], [8.553, 5.244, 17.57], [2.624, 1.748, 21.648], [10.46, 6.998, 22.752], [10.088, 10.352, 17.66], [6.504, 5.247, 23.124], [10.38, 1.697, 19.24], [5.207, 6.996, 22.754], [6.459, 3.497, 21.17], [8.911, 1.699, 17.804], [10.92, 6.396, 14.285], [9.336, 8.683, 15.816], [4.062, 8.748, 23.176], [5.105, 8.822, 19.135], [1.255, 1.749, 23.12], [7.605, 1.755, 19.529], [4.429, 6.928, 17.734], [2.404, 1.677, 19.515], [1.044, 3.359, 19.073], [3.735, 10.498, 21.364], [8.984, 10.499, 21.368], [6.503, 8.748, 23.129], [2.211, 10.619, 17.37], [3.957, 8.714, 15.582], [5.354, 4.699, 14.822], [1.636, 9.26, 14.333], [2.079, 5.309, 19.277], [3.491, 10.019, 13.673], [0.736, 4.081, 15.162], [6.426, 9.377, 15.169], [3.182, 5.417, 15.817], [8.015, 2.924, 14.683], [8.585, 5.267, 15.604], [8.954, 7.02, 14.464], [9.058, 3.135, 11.698], [2.163, 7.252, 15.098], [10.923, 10.408, 15.673], [6.594, 6.851, 13.939]]}, "notes_on_the_results": {"known_limit": "Where our DFT code holds a lanthanide's 4f shell in the core, it uses pslibrary's PAW files with an added f projector. That projector was set by agreement with VASP, so a repeat in VASP isn't wholly independent. "}, "run_times": ["melt and quench of 2 cells with the learned potential PET-MAD, 64 runs (160 atoms): 2,707 to 10,926 s each on 4 vCPUs (AMD EPYC, Intel Xeon).", "r²SCAN relaxation in our DFT code, 126 runs (160 atoms): 123 to 1,698 s each on 16 vCPUs (AMD EPYC, Intel Xeon).", "HSE06 single point in our DFT code, 4 runs (160 atoms): 469 to 783 s each on 16 vCPUs (AMD EPYC, Intel Xeon)."]}